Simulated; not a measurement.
{"film": "amorphous In–Ga–Zn oxide (In:Ga:Zn = 4:1:1)", "defect": "an oxygen vacancy", "method": "Plane-wave PAW DFT in VASP 6.6.1, with the potentials In_d, Ga_d_GW, Zn, O and H, at 450 eV, in a periodic amorphous cell of about 72 metal atoms, made self-consistent at the one k-point (¼, ¼, ¼). Each run begins with a rough one in PBEsol, which in a charged cell gives a BRMIX warning, as it starts from neutral atoms. Every run is a single point at a structure that r²SCAN relaxed in our DFT code, in a cell that a learned potential had quenched. A defect's structure is a minimum from a search about one site. It needn't be the lowest there, nor its charge the stable one. The cell has one defect for about 100 O, and a uniform background cancels any charge. Its O are matched to the perfect film's by the least movement, which also names any vacant site, and a distance from the defect is from the nearest of that site and its H. The O K edge is the absorption of X-rays by one O's 1s electron, in the dipole approximation, as the mean of three polarisations. The cell is made self-consistent, without spin, with a whole 1s electron or half of one taken from that O and from the cell, in the meta-GGA r²SCAN or LAK. With that density held, the empty levels are found at four special k-points. A line's energy is its level, plus the cost in total energy of the whole hole in the same functional, plus one constant for each method, which puts crystalline ZnO's highest peak at 537.6 eV, the median of seven published spectra, which span 1.1 eV. Lines are Gaussians, 1 eV wide at half height, and there are no vibrations or excitations of a second electron. Everything is for 528 to 548 eV. The edge is where the cross-section first reaches 0.25 Mb, the mean energy is weighted by it, and a peak is a maximum that stands out by 3% of the highest. An initial-state shift is the depth of r²SCAN's 1s level with no hole, less the mean in the perfect cell. For that, the levels of the half of the atoms that lie furthest from the defect are aligned with the perfect cell's. The O is the hydroxyl's, or at a vacancy the one within 4 Å whose level the vacancy changes most, up or down. It's compared with the O at the same site of the perfect film. A film's spectrum would be the mean over all its O. In, Ga and Zn count as bonded to O within 2.65, 2.35 and 2.5 Å, and to H within 2.45, 2.2 and 2.25, and H to O within 1.3.", "film's_making": "The film is modelled by 7 cubic, periodic and stoichiometric cells of 174 atoms, with no surface and no hydrogen of their own. A learned potential cooled each from a melt, at 10 K/ps from 1,900 to 700 K, at no pressure. 1 more of this film's cells was dropped for beginning to crystallise. r²SCAN relaxed the cells to zero pressure, though a cube keeps a shear stress of about 1 GPa, and aged them: it put a vacancy (neutral, and +2) or a proton at each O, or a hydride beside each metal atom, relaxed, undid that and relaxed again, and kept any form that was over 0.04 eV lower with no O–O or metal–metal bond. A wider search can still find lower ones. A sputtered or ALD film isn't made so, and its structure may differ.", "known_errors": "At three sites in r²SCAN with a whole hole, a 3×3×3 mesh in place of the four k-points changed the cross-section by 1% on average, and moved the edge and peaks by at most 0.1 eV, though a faint peak can come or go. No larger cell was tried, and no second code has repeated a spectrum.", "lab_check": "Six measured peaks of crystalline β-Ga₂O₃, In₂O₃ and Mg(OH)₂ were compared with our nearest ones. On the scale that we had fixed beforehand, from the highest peaks of ZnO and MgO, r²SCAN's with a whole hole were 1.0 eV off on average, or 30% of the peaks' spacing, which misses our bar of 15%. That matched different peaks of MgO, so after seeing the spectra we set the scale here on ZnO alone. On it the miss is 0.5 eV (15%) with a whole hole in either functional, which is no fresh test. Half a hole does as well on the oxides, but gives no separate first peak in the hydroxide. The heights weren't checked, and we found no measured spectrum of a film like these or of a defect.", "series": "O K edges: oxygen vacancies in amorphous In–Ga–Zn oxide (In:Ga:Zn = 4:1:1)", "cell": {"name": "cell 2, site 136", "atoms_with_no_defect": "In48 Ga12 Zn12 O102", "side_Å": 13.23, "film's_density_g/cm³": 6.37}, "charge": "0", "metals_about_the_vacant_site_in_the_perfect_film": "In4", "atoms_within_4_Å_of_the_defect_or_described_below,_by_their_numbers_in_this_cell,_xyz_in_Å": "the vacant site: 0.00 0.00 0.00; In 8: -0.11 -0.37 1.65; In 31: -1.10 -1.15 -1.05; O 126: 1.53 1.02 1.25; In 35: 0.62 2.25 -0.30; O 114: 1.40 -1.73 1.10; O 135: -1.18 2.20 0.80; In 27: 2.70 -0.26 -0.12; O 162: 1.98 1.15 -1.61; O 131: -2.49 0.39 -1.61; O 138: 0.05 -0.62 -2.96; O 156: -0.02 -3.07 -1.28; In 30: -2.95 1.87 -0.30; In 41: 0.33 1.36 -3.34; O 98: -0.21 2.95 -2.10; O 140: -2.79 -2.12 1.08; O 110: -0.97 -1.02 3.41; O 99: 2.83 -1.79 -1.64; Zn 68: 1.17 -2.35 -2.75; In 44: 0.81 -3.70 0.54", "about_this_form": ["In r²SCAN this form's highest filled level lies 0.3 to 0.7 eV under the conduction edge. "], "O": "atom 135", "is": "the most changed O within 4 Å", "neighbours_(and_how_many_O_each_metal_has)": "Ga at 1.88 Å (4 O), In at 2.10 Å (5 O), In at 2.11 Å (4 O)", "from_the_defect_Å": 2.62, "in_the_perfect_film": "Ga at 1.82 Å (4 O), In at 2.06 Å (4 O), In at 2.08 Å (6 O)", "moved_from_there_Å": 0.15, "initial-state_shift_in_r²SCAN_eV": 0.61, "of_which_the_change_from_the_perfect_film_eV": 0.65, "absorption_in_the_perfect_film": {"cross-section_in_Mb_at_every_0.5_eV_from_528_eV": {"r²SCAN, whole hole": "0.00 0.00 0.00 0.00 0.00 0.01 0.04 0.09 0.19 0.37 0.58 0.74 0.87 0.97 0.89 0.81 0.94 1.04 0.95 0.83 0.82 0.78 0.65 0.51 0.42 0.39 0.38 0.33 0.29 0.31 0.34 0.35 0.38 0.43 0.44 0.40 0.36 0.35 0.34 0.35 0.35", "r²SCAN, half a hole": "0.00 0.00 0.00 0.00 0.01 0.03 0.06 0.11 0.20 0.38 0.55 0.62 0.72 0.82 0.80 0.87 1.11 1.24 1.09 1.01 1.11 1.09 0.89 0.68 0.61 0.58 0.50 0.41 0.39 0.39 0.38 0.39 0.46 0.51 0.49 0.45 0.41 0.40 0.41 0.41 0.39", "LAK, whole hole": "0.00 0.00 0.00 0.00 0.00 0.01 0.04 0.10 0.20 0.37 0.58 0.73 0.85 0.93 0.88 0.84 0.95 1.00 0.90 0.80 0.78 0.74 0.62 0.48 0.41 0.38 0.36 0.33 0.29 0.31 0.34 0.35 0.38 0.42 0.42 0.38 0.34 0.34 0.34 0.35 0.34"}, "peaks_in_eV_(and_Mb)": {"r²SCAN, whole hole": "534.5 (0.97), 536.5 (1.04), 544.8 (0.44)", "r²SCAN, half a hole": "536.4 (1.24), 538.2 (1.13), 544.5 (0.51)", "LAK, whole hole": "534.5 (0.93), 536.4 (1.00), 544.7 (0.43)"}, "edge_eV": {"r²SCAN, whole hole": 532.19, "r²SCAN, half a hole": 532.16, "LAK, whole hole": 532.18}, "mean_energy_eV": {"r²SCAN, whole hole": 538.59, "r²SCAN, half a hole": 538.89, "LAK, whole hole": 538.56}}, "absorption_with_the_defect": {"cross-section_in_Mb_at_every_0.5_eV_from_528_eV": {"r²SCAN, whole hole": "0.00 0.00 0.00 0.00 0.00 0.01 0.05 0.15 0.30 0.50 0.71 0.85 0.90 0.97 1.03 0.98 0.98 0.87 0.78 0.74 0.69 0.64 0.55 0.47 0.44 0.43 0.42 0.38 0.33 0.31 0.33 0.31 0.27 0.29 0.35 0.37 0.35 0.32 0.31 0.33 0.35", "r²SCAN, half a hole": "0.00 0.00 0.00 0.00 0.01 0.04 0.11 0.21 0.35 0.53 0.68 0.74 0.74 0.87 1.03 1.18 1.19 1.09 1.01 0.96 0.94 0.86 0.73 0.64 0.61 0.59 0.55 0.48 0.42 0.41 0.40 0.33 0.32 0.38 0.42 0.40 0.36 0.34 0.36 0.38 0.38", "LAK, whole hole": "0.00 0.00 0.00 0.00 0.00 0.01 0.06 0.16 0.31 0.51 0.71 0.84 0.87 0.94 1.01 1.00 0.97 0.82 0.74 0.70 0.66 0.61 0.52 0.45 0.42 0.41 0.40 0.38 0.33 0.31 0.33 0.31 0.27 0.28 0.35 0.37 0.35 0.31 0.31 0.32 0.35"}, "peaks_in_eV_(and_Mb)": {"r²SCAN, whole hole": "534.9 (1.03), 545.4 (0.38)", "r²SCAN, half a hole": "535.8 (1.21), 545.1 (0.42)", "LAK, whole hole": "535.0 (1.01), 545.4 (0.37)"}, "edge_eV": {"r²SCAN, whole hole": 531.85, "r²SCAN, half a hole": 531.67, "LAK, whole hole": 531.82}, "mean_energy_eV": {"r²SCAN, whole hole": 538.22, "r²SCAN, half a hole": 538.42, "LAK, whole hole": 538.21}}, "change_from_the_perfect_film_eV": {"edge": {"r²SCAN, whole hole": -0.34, "r²SCAN, half a hole": -0.5, "LAK, whole hole": -0.36}, "mean energy": {"r²SCAN, whole hole": -0.36, "r²SCAN, half a hole": -0.47, "LAK, whole hole": -0.35}}, "run_times": ["r²SCAN ground state, with core levels and field gradients, in VASP, 2 runs (173 to 174 atoms): 924 to 1,306 s each on 16 vCPUs (AMD EPYC).", "r²SCAN single point with a core hole, and its absorption at that density, in VASP, 2 runs (173 to 174 atoms): 2,214 to 2,323 s each on 16 vCPUs (AMD EPYC, Intel Xeon).", "r²SCAN single point with half a core hole, and its absorption at that density, in VASP, 2 runs (173 to 174 atoms): 2,227 to 2,703 s each on 16 vCPUs (AMD EPYC).", "LAK single point with a core hole, and its absorption at that density, in VASP, 2 runs (173 to 174 atoms): 2,669 to 3,552 s each on 16 vCPUs (AMD EPYC).", "LAK ground state, with core levels and field gradients, in VASP, 2 runs (173 to 174 atoms): 671 to 1,114 s each on 16 vCPUs (Intel Xeon)."]}